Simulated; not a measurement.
{"series": "Wet etching by HF, with 6 further water molecules: Si–OSiH₃, with OH or CH₃ on the centre", "what_changes": "the number of CH₃ groups on the centre", "about": "These values are gathered from the members' own records, and the series may have further members that aren't given here. A pair of members is compared in the methods that have both. The methods disagree on it if two put it in opposite orders, each by more than any stated margin, and it's otherwise too close to tell if one is within that margin. Signs are counted likewise. A percentage is null where the mean size is within the margin. Agreement between methods doesn't show that they're right.", "quantities": [{"quantity": "the free-energy barrier at 25 °C, in kJ/mol, as the largest rise from the separate reactants, their complex or an intermediate", "methods_and_checks": ["Each cluster is a free molecule, whose name gives the bond that breaks after a dash, or as atoms 1 and 2 of its SMILES, and one step's rate isn't a film's etch rate. The functionals' values are def2-TZVPD single points by PySCF 2.15.1, in SMD water unless another continuum is named, on B3LYP-D4's structures, which a learned potential proposed, and with B3LYP-D4's vibrations. Any CCSD(T) is Psi4 1.11's DLPNO, with MP2's correction to the basis limit and ωB97M-V's solvation. The separate reactants are the cluster alone, and the etchant with its waters, each at 1 mol/L but for water, which is pure. Every method's barrier is along the path whose top is the lowest found by ωB97M-V, though it may start from a minimum beside that path, and every method's highest free energy is on that same path, which needn't be the lowest by the other methods. These calculations missed their check against measurements. ωB97M-V's barriers are 13 kJ/mol (17%) off on average for molecules in water, and order 49 of 53 clearly different pairs rightly, but its differences are about as far off as the measured ones are large. Against films' etch rates it's 27 kJ/mol (30%) off for Si, Ge and their compounds, and 44 (54%) too low for metals' oxides. It orders only 24 of 35 clear pairs of films rightly, and wrongly makes nitride faster than silica in dilute HF, and Ge slower than Si in H₂O₂."], "members": [{"member": "Si(OH)₃–OSiH₃", "note": "Associative.", "ωB97M-V": 56.1, "PBE0-D3(BJ)": 59.6, "r²SCAN-D4": 47.7, "LC-ωPBE-D3(BJ)": 63.4, "ωB97M-V in C-PCM": 67.7}, {"member": "Si(CH₃)(OH)₂–OSiH₃", "note": "Associative.", "ωB97M-V": 62.3, "PBE0-D3(BJ)": 62.3, "r²SCAN-D4": 54.6, "LC-ωPBE-D3(BJ)": 65.2, "ωB97M-V in C-PCM": 68.0}], "agreement": {"margin": 4.0, "all methods": {"on_each_member's_sign": {"agree": 2, "disagree": 0}, "on_each_pair's_order": {"agree": 0, "disagree": 0, "too_close_to_tell": 1}}, "PBE0-D3(BJ) against ωB97M-V": {"on_each_member's_sign": {"agree": 2, "disagree": 0}, "on_each_pair's_order": {"agree": 0, "disagree": 0, "too_close_to_tell": 1}, "mean_difference": 1.75, "mean_absolute_difference_as_percent_of_the_mean_size": 3.0, "mean_absolute_difference_in_changes_between_members_as_percent_of_their_mean_size": 56.5}, "r²SCAN-D4 against ωB97M-V": {"on_each_member's_sign": {"agree": 2, "disagree": 0}, "on_each_pair's_order": {"agree": 1, "disagree": 0}, "mean_difference": -8.05, "mean_absolute_difference_as_percent_of_the_mean_size": 13.6, "mean_absolute_difference_in_changes_between_members_as_percent_of_their_mean_size": 11.3}, "LC-ωPBE-D3(BJ) against ωB97M-V": {"on_each_member's_sign": {"agree": 2, "disagree": 0}, "on_each_pair's_order": {"agree": 0, "disagree": 0, "too_close_to_tell": 1}, "mean_difference": 5.1, "mean_absolute_difference_as_percent_of_the_mean_size": 8.6, "mean_absolute_difference_in_changes_between_members_as_percent_of_their_mean_size": 71.0}, "ωB97M-V in C-PCM against ωB97M-V": {"on_each_member's_sign": {"agree": 2, "disagree": 0}, "on_each_pair's_order": {"agree": 0, "disagree": 0, "too_close_to_tell": 1}, "mean_difference": 8.65, "mean_absolute_difference_as_percent_of_the_mean_size": 14.6, "mean_absolute_difference_in_changes_between_members_as_percent_of_their_mean_size": 95.2}}}, {"quantity": "the path's highest free energy above the separate reactants at 25 °C, in kJ/mol", "methods_and_checks": ["Each cluster is a free molecule, whose name gives the bond that breaks after a dash, or as atoms 1 and 2 of its SMILES, and one step's rate isn't a film's etch rate. The functionals' values are def2-TZVPD single points by PySCF 2.15.1, in SMD water unless another continuum is named, on B3LYP-D4's structures, which a learned potential proposed, and with B3LYP-D4's vibrations. Any CCSD(T) is Psi4 1.11's DLPNO, with MP2's correction to the basis limit and ωB97M-V's solvation. The separate reactants are the cluster alone, and the etchant with its waters, each at 1 mol/L but for water, which is pure. Every method's barrier is along the path whose top is the lowest found by ωB97M-V, though it may start from a minimum beside that path, and every method's highest free energy is on that same path, which needn't be the lowest by the other methods. These calculations missed their check against measurements. ωB97M-V's barriers are 13 kJ/mol (17%) off on average for molecules in water, and order 49 of 53 clearly different pairs rightly, but its differences are about as far off as the measured ones are large. Against films' etch rates it's 27 kJ/mol (30%) off for Si, Ge and their compounds, and 44 (54%) too low for metals' oxides. It orders only 24 of 35 clear pairs of films rightly, and wrongly makes nitride faster than silica in dilute HF, and Ge slower than Si in H₂O₂."], "members": [{"member": "Si(OH)₃–OSiH₃", "ωB97M-V": 56.1, "PBE0-D3(BJ)": 59.6, "r²SCAN-D4": 47.7, "LC-ωPBE-D3(BJ)": 63.4, "ωB97M-V in C-PCM": 67.7}, {"member": "Si(CH₃)(OH)₂–OSiH₃", "ωB97M-V": 62.3, "PBE0-D3(BJ)": 62.3, "r²SCAN-D4": 54.6, "LC-ωPBE-D3(BJ)": 65.2, "ωB97M-V in C-PCM": 68.0}], "agreement": {"margin": 4.0, "all methods": {"on_each_member's_sign": {"agree": 2, "disagree": 0}, "on_each_pair's_order": {"agree": 0, "disagree": 0, "too_close_to_tell": 1}}, "PBE0-D3(BJ) against ωB97M-V": {"on_each_member's_sign": {"agree": 2, "disagree": 0}, "on_each_pair's_order": {"agree": 0, "disagree": 0, "too_close_to_tell": 1}, "mean_difference": 1.75, "mean_absolute_difference_as_percent_of_the_mean_size": 3.0, "mean_absolute_difference_in_changes_between_members_as_percent_of_their_mean_size": 56.5}, "r²SCAN-D4 against ωB97M-V": {"on_each_member's_sign": {"agree": 2, "disagree": 0}, "on_each_pair's_order": {"agree": 1, "disagree": 0}, "mean_difference": -8.05, "mean_absolute_difference_as_percent_of_the_mean_size": 13.6, "mean_absolute_difference_in_changes_between_members_as_percent_of_their_mean_size": 11.3}, "LC-ωPBE-D3(BJ) against ωB97M-V": {"on_each_member's_sign": {"agree": 2, "disagree": 0}, "on_each_pair's_order": {"agree": 0, "disagree": 0, "too_close_to_tell": 1}, "mean_difference": 5.1, "mean_absolute_difference_as_percent_of_the_mean_size": 8.6, "mean_absolute_difference_in_changes_between_members_as_percent_of_their_mean_size": 71.0}, "ωB97M-V in C-PCM against ωB97M-V": {"on_each_member's_sign": {"agree": 2, "disagree": 0}, "on_each_pair's_order": {"agree": 0, "disagree": 0, "too_close_to_tell": 1}, "mean_difference": 8.65, "mean_absolute_difference_as_percent_of_the_mean_size": 14.6, "mean_absolute_difference_in_changes_between_members_as_percent_of_their_mean_size": 95.2}}}, {"quantity": "the free energy of the whole reaction with the neutral reagent, between separate molecules with no explicit water at 25 °C, in kJ/mol", "methods_and_checks": ["Each cluster is a free molecule, whose name gives the bond that breaks after a dash, or as atoms 1 and 2 of its SMILES, and one step's rate isn't a film's etch rate. The functionals' values are def2-TZVPD single points by PySCF 2.15.1, in SMD water unless another continuum is named, on B3LYP-D4's structures, which a learned potential proposed, and with B3LYP-D4's vibrations. Any CCSD(T) is Psi4 1.11's DLPNO, with MP2's correction to the basis limit and ωB97M-V's solvation. The separate reactants are the cluster alone, and the etchant with its waters, each at 1 mol/L but for water, which is pure.", "Against eight measured equilibria, ωB97M-V's net reactions are 28 kJ/mol (109%) too favourable for the four in which HF replaces a borate's OH, and 6 (47%) off on average for the rest.", "Against the NBS tables (Wagman et al., J. Phys. Chem. Ref. Data 11, Suppl. 2, 1982), ωB97M-V in SMD hydrates a lone HF 14 kJ/mol (43%) too weakly, and a water 4 kJ/mol (16%) too strongly, which by itself makes the side with HF too high."], "members": [{"member": "Si(OH)₃–OSiH₃", "ωB97M-V": -29.5, "PBE0-D3(BJ)": -27.8, "r²SCAN-D4": -32.4, "LC-ωPBE-D3(BJ)": -26.5, "CCSD(T)": -28.0, "ωB97M-V in C-PCM": -26.4}, {"member": "Si(CH₃)(OH)₂–OSiH₃", "ωB97M-V": -34.7, "PBE0-D3(BJ)": -32.7, "r²SCAN-D4": -36.9, "LC-ωPBE-D3(BJ)": -32.0, "CCSD(T)": -32.4, "ωB97M-V in C-PCM": -31.3}], "agreement": {"margin": 4.0, "all methods": {"on_each_member's_sign": {"agree": 2, "disagree": 0}, "on_each_pair's_order": {"agree": 1, "disagree": 0}}, "PBE0-D3(BJ) against ωB97M-V": {"on_each_member's_sign": {"agree": 2, "disagree": 0}, "on_each_pair's_order": {"agree": 1, "disagree": 0}, "mean_difference": 1.85, "mean_absolute_difference_as_percent_of_the_mean_size": 5.8, "mean_absolute_difference_in_changes_between_members_as_percent_of_their_mean_size": 5.8}, "r²SCAN-D4 against ωB97M-V": {"on_each_member's_sign": {"agree": 2, "disagree": 0}, "on_each_pair's_order": {"agree": 1, "disagree": 0}, "mean_difference": -2.55, "mean_absolute_difference_as_percent_of_the_mean_size": 7.9, "mean_absolute_difference_in_changes_between_members_as_percent_of_their_mean_size": 13.5}, "LC-ωPBE-D3(BJ) against ωB97M-V": {"on_each_member's_sign": {"agree": 2, "disagree": 0}, "on_each_pair's_order": {"agree": 1, "disagree": 0}, "mean_difference": 2.85, "mean_absolute_difference_as_percent_of_the_mean_size": 8.9, "mean_absolute_difference_in_changes_between_members_as_percent_of_their_mean_size": 5.8}, "CCSD(T) against ωB97M-V": {"on_each_member's_sign": {"agree": 2, "disagree": 0}, "on_each_pair's_order": {"agree": 1, "disagree": 0}, "mean_difference": 1.9, "mean_absolute_difference_as_percent_of_the_mean_size": 5.9, "mean_absolute_difference_in_changes_between_members_as_percent_of_their_mean_size": 15.4}, "ωB97M-V in C-PCM against ωB97M-V": {"on_each_member's_sign": {"agree": 2, "disagree": 0}, "on_each_pair's_order": {"agree": 1, "disagree": 0}, "mean_difference": 3.25, "mean_absolute_difference_as_percent_of_the_mean_size": 10.1, "mean_absolute_difference_in_changes_between_members_as_percent_of_their_mean_size": 5.8}}}]}